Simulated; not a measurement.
{"formula": "Be2C", "space_group": "Fm-3m", "property": "relaxed structure and formation energy", "method": {"name": "r²SCAN", "program": "dft", "known_error": "On alloys and other crystals with few anions or none in our tests, it missed measured formation enthalpies by 0.05 eV per atom and volumes by 1.5% on average. Its competing phases and elements may have used one too. Put on one zero, their energies agreed within 0.13 meV per atom in nine of ten, but about one magnetic run in fifty ended in another state."}, "notes": ["A learned potential took the relaxation's first steps, and DFT finished it. No distortion of lower symmetry was looked for, except any that an order of spins or orbitals brings, so the crystal may be unstable against one.", "The hull is built from a list of measured and predicted phases of these elements, in the same method. Most of those were relaxed by a learned potential and then loosely by DFT, which in a few left the potential's cell as it was.", "The formation energy is relative to hcp Be and graphite.", "The list of phases keeps few compounds that are far from stable, so others may well be bound, and the lowest mixture would then be lower.", "Our list of phases has no other structure of this formula, so none was compared.", "The gap in r²SCAN is typically 20 to 30% too narrow, by our tests."], "structure": {"cell": {"a": 4.321}, "sites": [["Be", "8c", 0.25, 0.25, 0.25], ["C", "4a", 0, 0, 0]], "relaxed_in": "r²SCAN", "before_relaxation": {"source": "a measured one from the Crystallography Open Database", "space_group": "Fm-3m", "cell": {"a": 4.33}, "sites": [["Be", "8c", 0.25, 0.25, 0.25], ["C", "4a", 0, 0, 0]]}}, "values": {"formation_energy_eV_per_atom": -0.289, "energy_above_hull_meV_per_atom": 0, "cohesive_energy_eV_per_atom": 5.36, "band_gap_eV": 1.53, "gap_is_direct": false, "least_direct_gap_eV": 4.65, "density_g_per_cm3": 2.47, "volume_Å3_per_atom": 6.72, "magnetic_order": "none", "dimensions_of_bonding": 3, "is_polar": false, "nearest_neighbours_Å": {"Be–C": 1.87}, "neighbours": {"Be": "4 C at 1.87 Å [BeC₄ tetrahedron]", "C": "8 Be at 1.87 Å [CBe₈ cube]"}, "shortest_distances_of_other_pairs_Å": {"Be–Be": 2.16}, "lowest_mixture_of_other_formulas": [{"formula": "Be", "share_of_atoms": 0.667}, {"formula": "C", "share_of_atoms": 0.333}], "energy_above_that_mixture_meV_per_atom": -289}, "measured": ["Measured at an unlisted temperature: a = 4.330 Å (Wyckoff, Crystal Structures, volume 1, 1963; COD 9009053). The relaxed volume is 0.6% smaller.", "The measured enthalpy of formation is −0.404 eV per atom, at 298 K, by solution calorimetry, taken here to be of the form with space group Fm-3m (Blachnik et al., Transactions of the Faraday Society, 1970).", "A measured enthalpy of formation is usually for about 298 K, and from the elements in their standard states. It includes zero-point motion and the heat that the compound and its elements take up from 0 K, which a calculated formation energy leaves out.", "Measured: cohesive energy 5.12 eV per atom (cubic, atomization energy from thermochemical data at 298 K).", "Measured: density 2.42 g/cm³.", "Measured: density 2.44 g/cm³ (given as specific gravity).", "Measured: formation enthalpy -117.2 kJ/mol (298 K).", "Measured: formation enthalpy -116.9 kJ/mol (298 K).", "Measured: formation enthalpy -28 kcal/mol (298 K).", "Measured: volume 6.77 Å³/atom (diffraction)."], "notes_on_the_results": {"notes": ["Through its 4 C, Be shares edges with 6 Be, and corners with 16 Be (Be–C–Be 109 to 180°).", "The relaxed crystal is itself among the listed phases, one from the Materials Project, and the Materials Project or the COD lists a sample in its space group.", "No moments survive from a start with parallel spins.", "The band gap is indirect, from Γ to X. The least direct gap lies at Γ."]}, "run_times": {"relaxation_and_ground_state": ["r²SCAN single point, 2 runs (3 atoms): 2 s (12×12×12 k-mesh) and 5 s (432 k-points, spin-polarised) on 4 vCPUs (Intel Xeon 6975P-C).", "r²SCAN relaxation (3 atoms, 432 k-points, 5 steps): 3 s on 4 vCPUs (Intel Xeon 6975P-C).", "r²SCAN single point with band energies, 4 runs (3 atoms, 432 k-points): from 2 s (bands at 11 k-points) to 4 s (bands at 108 k-points) on 4 vCPUs, summing to 12 s.", "Together these used 88 vCPU-seconds."]}}